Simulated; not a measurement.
{"formula": "Mg3Rh4Ge", "space_group": "I4/mmm", "property": "relaxed structure and formation energy", "method": {"name": "r²SCAN", "program": "dft", "known_error": "On alloys and other crystals with few anions or none in our tests, it missed measured formation enthalpies by 0.05 eV per atom and volumes by 1.5% on average. Its competing phases and elements may have used any of our builds. Put on one zero, their energies agreed within 0.13 meV per atom in nine of ten, but about one magnetic run in fifty ended in another state."}, "notes": ["A learned potential took the relaxation's first steps, and DFT finished it. No distortion of lower symmetry was looked for, except any that an order of spins or orbitals brings, so the crystal may be unstable against one.", "The hull is built from a list of measured and predicted phases of these elements, in the same method. Most of those were relaxed by a learned potential and then loosely by DFT, which in a few left the potential's cell as it was.", "In our tests the cohesive energies of 22 transition metals missed by 0.4 eV per atom on average, and a compound carries its elements' errors in proportion.", "The states at the Fermi level are averaged over about 0.1 eV.", "A label such as Mg1 counts that element's sites, in the structure's order.", "The formation energy is relative to hcp Mg, fcc Rh and diamond Ge."], "values": {"formation_energy_eV_per_atom": -0.624, "energy_above_hull_meV_per_atom": 0, "cohesive_energy_eV_per_atom": 4.47, "band_gap_eV": 0.0, "states_at_fermi_level_per_eV_per_atom": 0.31, "unenhanced_sommerfeld_coefficient_mJ_per_K2_per_mol_of_atoms": 0.74, "density_g_per_cm3": 8.12, "volume_Å3_per_atom": 14.24, "magnetic_order": "none", "dimensions_of_bonding": 3, "is_polar": false, "nearest_neighbours_Å": {"Mg–Rh": 2.6, "Rh–Ge": 2.6}, "neighbours": {"Mg1": "8 Rh at 2.60 Å, 4 Ge at 3.05 Å and 2 Mg at 3.05 Å", "Mg2": "8 Rh (4 at 2.67 and 4 at 2.70 Å), 5 Mg at 3.05 Å and 1 Ge at 3.09 Å", "Rh": "6 Mg (2 at 2.60, 2 at 2.67 and 2 at 2.70 Å), 2 Ge at 2.60 Å and 5 Rh (1 at 2.93 and 4 at 3.05 Å)", "Ge": "8 Rh at 2.60 Å and 6 Mg (4 at 3.05 and 2 at 3.09 Å)"}, "lowest_mixture_of_other_formulas": [{"formula": "Mg5Rh6Ge", "space_group": "Immm", "share_of_atoms": 0.5, "formation_energy_eV_per_atom": -0.583, "structure_is_from": "Alexandria"}, {"formula": "Mg2Rh3Ge", "space_group": "P-3m1", "share_of_atoms": 0.5, "formation_energy_eV_per_atom": -0.659, "structure_is_from": "OQMD"}], "energy_above_that_mixture_meV_per_atom": -3}, "structure": {"cell": {"a": 4.307, "c": 12.282}, "sites": [["Mg", "2a", 0, 0, 0], ["Mg", "4e", 0, 0, 0.2483], ["Rh", "8g", 0, 0.5, 0.1192], ["Ge", "2b", 0, 0, 0.5]], "relaxed_in": "r²SCAN", "before_relaxation": {"source": "a calculated one from the Alexandria database", "space_group": "I4/mmm", "cell": {"a": 4.347, "c": 12.406}, "sites": [["Mg", "2a", 0, 0, 0], ["Mg", "4e", 0, 0, 0.2483], ["Rh", "8g", 0, 0.5, 0.1193], ["Ge", "2b", 0, 0, 0.5]]}}, "notes_on_the_results": {"notes": ["Another structure of this formula, one built by analogy with a form of Mg₃Rh₄Sb, in space group R-3m, lies 2 meV per atom below the crystal, which counts as a tie, and has nearly the same volume.", "No lower state came from starting with parallel spins."]}, "run_times": {"relaxation_and_ground_state": ["The learned potential PET-MAD, first guess at the structure, which DFT may not use (8 atoms): 11 s on 4 vCPUs (Intel Xeon).", "r²SCAN single point, 5 runs (8 atoms): from 5 s (256 k-points, light settings) to 12 s (800 k-points) on 4 vCPUs, summing to 42 s.", "r²SCAN relaxation (8 atoms, 400 k-points, 6 steps): 12 s on 4 vCPUs (Intel Xeon).", "r²SCAN single point with band energies (8 atoms, 400 k-points, bands at 184 k-points): 24 s on 4 vCPUs (Intel Xeon).", "Together these used 5.9 vCPU-minutes."]}}